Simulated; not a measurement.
{"formula": "C2H9BKN", "space_group": "P2_1/c", "property": "doping limits", "method": {"name": "r²SCAN+rVV10 supercells of the charged native defects, at one k-point, corrected for their size, and set against HSE06's band edges", "program": "VASP 6.6.1, with our DFT code for the band edges and the permittivity, and pydefect 0.10.1 for the correction", "known_error": "Where two crystals' limits differed by 0.75 eV or more, the one with the lower value had reached the higher measured carrier density in 26 of 26 p-type pairs, mostly against three oxides, and 36 of 47 n-type ones, and in wide gaps the limits can be too hopeful by 0.7 eV or more."}, "notes": ["A limit is the Fermi level at which the first of these native defects costs nothing, and says nothing of whether a dopant dissolves or is shallow.", "The remaining notes are on the crystal's structure and ground state.", "The gap in r²SCAN+rVV10 is typically 20 to 30% too narrow, by our tests."], "caution": "Some of these results are doubtful; see the notes after them.", "values": {"host_band_gap_eV": 5.02, "p_type_limit_above_valence_band_eV": null, "n_type_limit_below_conduction_band_eV": 1.54, "growth_for_these_limits": "the one that needs the least gas", "are_only_lower_bounds": true}, "structure": {"cell": {"a": 10.645, "b": 5.347, "c": 9.373, "beta": 95.32}, "sites": [["K", "4e", 0.1387, 0.0264, 0.1841], ["B", "4e", 0.1524, 0.4984, 0.3454], ["C", "4e", 0.3493, 0.1884, 0.9624], ["C", "4e", 0.3632, 0.5868, 0.2664], ["N", "4e", 0.2856, 0.0976, 0.8294], ["H", "4e", 0.092, 0.1617, 0.905], ["H", "4e", 0.0971, 0.5396, 0.2257], ["H", "4e", 0.1509, 0.6958, 0.4172], ["H", "4e", 0.2925, 0.1671, 0.5081], ["H", "4e", 0.3201, 0.6427, 0.1606], ["H", "4e", 0.3679, 0.039, 0.0438], ["H", "4e", 0.377, 0.7578, 0.3333], ["H", "4e", 0.4413, 0.2296, 0.4459], ["H", "4e", 0.4572, 0.5125, 0.2519]], "relaxed_in": "r²SCAN+rVV10", "starting_structure": "a measured one from the Crystallography Open Database"}, "ground_state": {"method": "r²SCAN+rVV10", "program": "our DFT code", "energy_above_hull_meV_per_atom": 138, "magnetic_order": "none"}, "notes_on_the_results": {"notes": ["The limits are from vacancies of K, B, C, N and H; the vacancy of a whole BC₂NH₉ group; interstitial K, B, C, N and H; the antisites K on B, K on C, K on N, K on H, B on K, B on C, B on N, B on H, C on K, C on B, C on N, C on H, N on K, N on B, N on C, N on H, H on K, H on B, H on C and H on N. Of the sites of H, only three were calculated. Net charges are in brackets, with any spin. The elements' usual charges are no guide here, so each is taken with its electrons paired at growing charges of both signs, up to one that is too great for it, and beyond 4 only as far as its ions' full charges lead. One that involves only K keeps its usual charge, though. Unpaired electrons are tried where one of those states has a level for them. A listed state needn't be the defect's stable one anywhere in the gap, and at a high charge may include carriers that the host traps beside it. A defect that rebuilds its bonds in a way that wasn't calculated may cost less, which would make a limit too hopeful. No group was calculated as an interstitial. The supercell has 112 atoms, and its images lie 10.7 Å apart. There, at one mean-value k-point, away from Γ, VASP relaxed 384 defect structures with PBEsol, and then, with r²SCAN+rVV10, each defect's best at each charge that it held. A relaxation stops, often at its first step in the second functional, once it is predicted to gain under 4 meV more in the first or 8 meV in the second, and that gain is counted. One that runs out of steps may have up to 50 meV left. The size correction (after Kumagai and Oba) uses a static permittivity of 3.4 to 3.7 by axis.", "Aligned by the mean electrostatic potential, HSE06's valence-band top lies 0.60 eV below r²SCAN+rVV10's, and its conduction-band bottom 0.37 eV above r²SCAN+rVV10's, whose gap is 4.05 eV with the supercell's settings. The chemical potentials are bounded by the crystal's competing phases, calculated in our DFT code with r²SCAN+rVV10 at 0 K, and by H₂ and N₂ at 1000 K and 1 bar, with free energies from CODATA and the NIST-JANAF tables. Any lower form of its own formula is ignored. These energies put the crystal 138 meV per atom above its competing phases of other formulas, so it is taken as level with them, which narrows the chemical potentials' range or fixes them. No growth is in equilibrium with so unstable a crystal. Its own atoms' chemical potentials are on average 0.14 eV higher than those that are used, and one element's may be many times that, which could shift a limit either way.", "p-type limit: not settled, since a calculation gave no energy for K on N (4+), which might pin first. The structures that did settle put it at 3.50 eV or more, counted from the valence-band top into the gap. With the Fermi level at that value, the BC₂NH₉ vacancy (+) costs nothing. This is with chemical potentials, counted from the elements at 0 K, of −0.30 eV for K, −1.19 eV for B, −0.01 eV for C, −1.63 eV for N and −0.32 eV for H, in equilibrium with solid BN from the Materials Project, solid CH₄ from the Materials Project, solid KH from the Materials Project, solid KC₈ from the Materials Project and solid KBH₄ from the Materials Project. By these energies the crystal can't form from H₂ and N₂ at 1000 K and 1 bar (−0.71 eV for H and −1.03 eV for N), so the growth that needs the least of those gases is taken, whether or not it is the best. For p-type doping it is usually the worst.", "In that growth, with the Fermi level at the valence-band top, the formation energies, in the order in which the donors would pin it, are −3.50 eV for the BC₂NH₉ vacancy (+), −1.88 eV for interstitial K (+), −1.63 eV for C on B (+), −1.15 eV for the B vacancy (+), −1.11 eV for interstitial H (+), −0.97 eV for the H vacancy (+), −1.86 eV for K on H (2+), −0.91 eV for the N vacancy (+), −0.88 eV for C on N (+), −0.71 eV for B on C (+), −0.70 eV for H on C (+), −1.01 eV for H on B (2+), −0.46 eV for K on H (+, spin 1/2), −0.97 eV for K on C (3+), −0.15 eV for K on C (2+, spin 1/2), 1.04 eV for C on H (3+), 0.50 eV for C on H (+), 1.09 eV for C on H (2+, spin 1/2), 1.54 eV for N on H (2+), 0.83 eV for H on B (+, spin 1/2), 1.97 eV for B on H (2+), 1.05 eV for interstitial C (+, spin 1/2), 1.39 eV for N on C (+), 2.85 eV for interstitial C (2+), 1.72 eV for B on H (+, spin 1/2), 2.32 eV for N on H (+, spin 1/2), 2.42 eV for interstitial N (+) and 4.04 eV for interstitial B (+). Where a defect costs more at a greater charge, by these energies it never takes that charge with the Fermi level in the gap. For interstitial B (3+), interstitial B (2+), a lower form of interstitial C (2+), interstitial C (4+), a lower form of interstitial N (+), interstitial N (3+), K on B (2+), K on C (+), a lower form of K on C (3+), K on N (2+), B on K (2+), a lower form of B on H (2+), C on K (+), a lower form of C on H (+), N on B (2+), a lower form of N on C (+) and H on K (2+) there is only a rough estimate from PBEsol, by which each would pin the Fermi level later. Around the BC₂NH₉ vacancy (+), its 3 nearest K (at first 3.24 to 3.68 Å away) move about 0.15 Å outwards, and its 6 nearest H (at first 3.39 to 3.92 Å away) move about 0.05 Å inwards, counted from where the group's middle was.", "n-type limit: 1.54 eV, counted from the conduction-band bottom into the gap. With the Fermi level there, the BC₂NH₉ vacancy (−) costs nothing. This is in the same growth.", "In that growth, with the Fermi level at the conduction-band bottom, the formation energies, in the order in which the acceptors would pin it, are −1.54 eV for the BC₂NH₉ vacancy (−), −1.22 eV for the N vacancy (−), −0.92 eV for B on C (−), −0.91 eV for C on N (−), −0.31 eV for the K vacancy (−), −0.14 eV for B on N (−, spin 1/2), −0.14 eV for interstitial H (−), −0.07 eV for H on N (2−), 0.34 eV for H on K (2−), 0.19 eV for interstitial N (−), 0.33 eV for the H vacancy (−), 0.34 eV for H on C (−), 0.45 eV for N on C (−), 0.51 eV for interstitial C (−, spin 1/2), 1.24 eV for H on B (2−), 1.29 eV for K on B (2−), 1.30 eV for B on N (2−), 0.68 eV for the B vacancy (−), 0.69 eV for H on N (−, spin 1/2), 1.45 eV for the C vacancy (2−), 0.86 eV for K on C (−), 1.81 eV for interstitial C (2−), 0.99 eV for C on H (−), 1.01 eV for C on B (−), 1.02 eV for the C vacancy (−, spin 1/2), 2.31 eV for N on H (2−), 1.57 eV for H on B (−, spin 1/2), 1.91 eV for N on H (−, spin 1/2), 3.89 eV for C on H (2−, spin 1/2), 6.07 eV for C on H (3−), 2.06 eV for H on K (−, spin 1/2), 4.78 eV for N on B (2−), 5.43 eV for B on H (2−), 6.06 eV for N on K (2−), 3.10 eV for K on B (−, spin 1/2), 3.39 eV for interstitial B (−), 3.89 eV for N on B (−, spin 1/2), 4.31 eV for B on H (−, spin 1/2) and 5.21 eV for N on K (−, spin 1/2). Where a defect costs more at a greater charge, by these energies it never takes that charge with the Fermi level in the gap. For the B vacancy (3−), a lower form of the C vacancy (2−), interstitial B (3−), interstitial C (4−), interstitial N (3−), a lower form of interstitial H (−), K on C (3−), K on N (2−), K on H (2−), B on K (2−), B on H (4−), C on K (−), C on K (3−), C on B (3−), a lower form of N on K (2−), a lower form of N on B (2−) and H on C (3−) there is only a rough estimate from PBEsol, by which each would pin the Fermi level later. Around the BC₂NH₉ vacancy (−), its 3 nearest K (at first 3.24 to 3.68 Å away) move about 0.3 Å inwards, and its 6 nearest H (at first 3.39 to 3.92 Å away) move by under 0.05 Å on average, counted from where the group's middle was.", "HSE06 often falls short in a gap this wide. DD-RSH-CAM, a hybrid whose exact exchange follows the crystal's screening in r²SCAN, puts the band edges 7.5 eV apart, by our DFT code and without spin–orbit coupling. With its edges in place of HSE06's, the same defects would give an n-type limit of 2.39 eV. That can't be trusted across so large a difference, but the limits from HSE06 are probably too hopeful.", "The B vacancy (3+), the B vacancy (2+), the C vacancy (2+), the C vacancy (+), the N vacancy (3+), the N vacancy (2+), the H vacancy (3+), the H vacancy (2+), the BC₂NH₉ vacancy (3+), the BC₂NH₉ vacancy (2+), interstitial H (3+), interstitial H (2+), K on B (4+), K on H (4+), K on H (3+), B on K (4+), B on C (3+), B on C (2+), B on N (2+), B on N (+), B on H (4+), C on K (3+), C on K (2+), C on B (3+), C on B (2+), C on N (3+), C on N (2+), C on H (5+), N on K (2+), N on B (4+), N on C (3+), N on C (2+), N on H (4+), N on H (3+), H on K (4+), H on B (4+), H on B (3+), H on C (3+), H on C (2+), H on N (2+) and H on N (+) are left out, since each doesn't hold that charge here, and takes electrons from the valence band or from distant atoms. The C vacancy (4−), the N vacancy (3−), the H vacancy (3−), the H vacancy (2−), the BC₂NH₉ vacancy (3−), the BC₂NH₉ vacancy (2−), interstitial H (3−), interstitial H (2−), K on B (4−), K on N (4−), K on H (4−), K on H (3−), B on K (4−), B on C (3−), B on C (2−), B on N (4−), B on N (3−), C on N (3−), C on N (2−), N on K (4−), N on K (3−), N on B (4−), N on B (3−), N on C (3−), N on C (2−), N on H (4−), N on H (3−), H on K (4−), H on B (4−), H on B (3−), H on C (5−) and H on N (4−) are left out, since each doesn't hold that charge here, and gives electrons to the conduction band or to distant atoms. Whether a defect holds a charge was tested only in PBEsol or r²SCAN, so a state that is left out might be held with the Fermi level between r²SCAN's band edge and HSE06's. One of the runs for each of interstitial N (+), interstitial N (3+), N on K (2+), N on B (2+), N on H (2+) and H on B (2+) gave no usable energy, so a cheaper form may have been missed. A hole or an electron in a wide orbital that is made of a band's own states is taken to move with that band's edge from r²SCAN to HSE06. The formation energies above include that change, which is 1.19 eV for interstitial C (2+), 0.37 eV for the C vacancy (−, spin 1/2), 0.37 eV for N on B (−, spin 1/2) and 0.37 eV for H on B (−, spin 1/2).", "The remaining notes are on the crystal's structure and ground state.", "Its volume ends 7% smaller than in the measured structure from which it began. The calculation leaves out thermal and zero-point expansion."]}, "run_times": {"this_property": ["Our DFT code, r²SCAN single point, 2 runs (56 atoms): 7 s (24 k-points) and 13 s (80 k-points) on 16 vCPUs (AMD EPYC).", "Our DFT code, r²SCAN single point with band energies, 2 runs (56 atoms, 24 k-points): 8 s (bands at 10 k-points) and 13 s (bands at 55 k-points) on 16 vCPUs (AMD EPYC).", "Our DFT code, HSE06 single point (56 atoms, 12 k-points): 68 s on 16 vCPUs (AMD EPYC).", "Our DFT code, r²SCAN single point with band energies (56 atoms, 48 k-points, bands at 4 k-points): 26 s on 16 vCPUs (Intel Xeon).", "Our DFT code, r²SCAN DFPT Γ-point phonons, permittivity and Born charges with their ground state (56 atoms, 24 k-points, further k-points of its own for the field's response): 1.8 min on 16 vCPUs (Intel Xeon).", "pydefect, finite-size charge corrections, 444 runs: 2 to 4 s each on 4 vCPUs, summing to 17 min.", "Our DFT code, r²SCAN DFPT permittivity and Born charges with their ground state (56 atoms, 24 k-points, further k-points of its own for the field's response): 34 s on 16 vCPUs (Intel Xeon).", "Our DFT code, RPA@r²SCAN dielectric matrix at one q-point with its ground state (56 atoms, 2 k-points, 2,216 empty bands, 100 eV screening cutoff): 2.5 min on 16 vCPUs (Intel Xeon).", "Our DFT code, DD-RSH-CAM single point (56 atoms, 12 k-points): 60 s on 16 vCPUs (AMD EPYC).", "Its runs, timed or not, include those on the perfect crystal, and any on an element, but not those behind its hull of competing phases."]}}